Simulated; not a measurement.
{"formula": "CsBaPuCl6", "space_group": "P-31c", "property": "Bader charges", "method": {"name": "r²SCAN+U (U = 1 eV on Pu), with Bader's analysis of the density", "program": "our DFT code", "known_error": "In our tests on over 100 crystals, our DFT code's and VASP's mean charges of an element differed by 0.01 e in the median, and by about 0.3 e at most, in perchlorates, where our DFT code's match a calculation with all the electrons."}, "notes": ["A Bader charge is not an oxidation state: in a salt it's usually smaller, and in an alloy it also counts how the atoms share the space.", "Our own script averages the atoms' charges, and gives any maximum of the density on a bond between two like atoms of a non-metal or metalloid to those atoms.", "The values leave out spin–orbit coupling.", "The remaining notes are on the crystal's structure and ground state.", "With spin–orbit coupling a gap in r²SCAN+U is usually too narrow, so it needn't be nearer the real one than the gap without.", "r²SCAN+U can choose the wrong magnetic order, or give one to a crystal that really has none."], "caution": "The crystal's structure or ground state is in some doubt; see the notes after the results.", "structure": {"cell": {"a": 7.81, "c": 13.958}, "sites": [["Cs", "2b", 0, 0, 0], ["Ba", "2c", "1/3", "2/3", 0.25], ["Pu", "2d", "2/3", "1/3", 0.25], ["Cl", "12i", 0.0316, 0.3881, 0.6401]], "relaxed_in": "r²SCAN+U (U = 1 eV on Pu)", "starting_structure": "a calculated one from the Alexandria database"}, "values": {"mean_charges_e": {"Cs": 0.9, "Ba": 1.63, "Pu": 2.07, "Cl": -0.77}, "mean_basin_volumes_Å3": {"Cs": 40.5, "Ba": 28.4, "Pu": 20.6, "Cl": 37.5}}, "ground_state": {"method": "r²SCAN+U", "program": "our DFT code", "energy_above_hull_meV_per_atom": 52, "magnetic_order": "ferromagnetic", "kind_of_order_is_decided_in_this_method": false}, "notes_on_the_results": {"notes": ["The basins leave out 15% of the cell, where the density is under 0.001 electrons per bohr³.", "The remaining notes are on the crystal's structure and ground state.", "The ground state's moments on plutonium are the spins alone, without the orbital moments that spin–orbit coupling brings. The real moments on plutonium, and their order, may be quite different, or they may vanish.", "The magnetic order is undecided, since the lowest states are too close to rank with confidence. The spins lie 7.8 Å or more apart and hardly couple, so they would be paramagnetic at all but the lowest temperatures.", "An order of the f orbitals strains the crystal by up to 0.4% and shifts atoms by up to 0.04 Å, which is averaged out in the structure that is given."]}, "run_times": {"this_property": ["Our DFT code, r²SCAN+U single point with Bader charges (18 atoms, 60 k-points, spin-polarised): 2.9 min on 16 vCPUs (Intel Xeon)."]}}